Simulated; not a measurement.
{"formula": "Na4GeO3", "space_group": "Cc", "property": "relaxed structure and formation energy", "method": {"name": "r²SCAN", "program": "dft", "known_error": "On oxides and halides in our tests, it missed measured formation enthalpies by 0.07 eV per atom and volumes by 1% on average. Its competing phases and elements may have used any of our builds. Put on one zero, their energies agreed within 0.13 meV per atom in nine of ten, but about one magnetic run in fifty ended in another state."}, "notes": ["A learned potential took the relaxation's first steps, and DFT finished it. No distortion of lower symmetry was looked for, except any that an order of spins or orbitals brings, so the crystal may be unstable against one.", "The hull is built from a list of measured and predicted phases of these elements, in the same method. Most of those were relaxed by a learned potential and then loosely by DFT, which in a few left the potential's cell as it was.", "A label such as Na1 counts that element's sites, in the structure's order.", "The formation energy is relative to bcc Na, diamond Ge and O₂ molecules.", "Our list of phases has no other structure of this formula, so none was compared.", "The gap in r²SCAN is typically 20 to 30% too narrow, by our tests."], "values": {"formation_energy_eV_per_atom": -1.581, "energy_above_hull_meV_per_atom": 14, "cohesive_energy_eV_per_atom": 3.67, "band_gap_eV": 2.24, "gap_is_direct": false, "least_direct_gap_eV": 2.42, "density_g_per_cm3": 2.92, "volume_Å3_per_atom": 15.11, "magnetic_order": "none", "dimensions_of_bonding": 3, "is_polar": true, "nearest_neighbours_Å": {"Ge–O": 1.83, "Na–O": 2.24}, "neighbours": {"Na1": "5 O at 2.34 to 2.54 Å [distorted NaO₅ square pyramid]", "Na2": "3 O (1 at 2.25, 1 at 2.26 and 1 at 2.30 Å) [NaO₃, with angles of 100, 103 and 105°]", "Na3": "2 O at 2.24 Å (156° apart)", "Na4": "5 O at 2.34 to 2.48 Å [distorted NaO₅ square pyramid]", "Ge": "3 O (1 at 1.83, 1 at 1.84 and 1 at 1.85 Å) [GeO₃ trigonal pyramid]", "O1, O2 and O3": "1 Ge at 1.83 to 1.85 Å and 5 Na at 2.24 to 2.54 Å"}, "shortest_distances_of_other_pairs_Å": {"Na–Na": 2.95, "Na–Ge": 2.99}, "lowest_mixture_of_other_formulas": [{"formula": "Na4GeO4", "space_group": "P-1", "share_of_atoms": 0.844, "formation_energy_eV_per_atom": -1.874, "structure_is_from": "the Materials Project"}, {"formula": "Na11Ge6", "space_group": "Cmcm", "share_of_atoms": 0.088, "formation_energy_eV_per_atom": -0.151, "structure_is_by_analogy": true}, {"formula": "Na", "share_of_atoms": 0.068}], "energy_above_that_mixture_meV_per_atom": 14}, "structure": {"cell": {"a": 5.621, "b": 16.082, "c": 5.713, "beta": 110.53}, "sites": [["Na", "4a", 0, 0.0344, 0], ["Na", "4a", 0.0249, 0.1506, 0.4386], ["Na", "4a", 0.4632, 0.2586, 0.4731], ["Na", "4a", 0.4828, 0.0458, 0.4709], ["Ge", "4a", 0.4684, 0.1399, 0.9976], ["O", "4a", 0.2106, 0.432, 0.6954], ["O", "4a", 0.2518, 0.0708, 0.7633], ["O", "4a", 0.2789, 0.1577, 0.1995]], "relaxed_in": "r²SCAN", "before_relaxation": {"source": "a calculated one from the Open Quantum Materials Database", "space_group": "Cc", "cell": {"a": 5.635, "b": 15.923, "c": 5.704, "beta": 110.05}, "sites": [["Na", "4a", 0, 0.0356, 0], ["Na", "4a", 0.0186, 0.1534, 0.4451], ["Na", "4a", 0.4669, 0.2553, 0.4906], ["Na", "4a", 0.4814, 0.0457, 0.4725], ["Ge", "4a", 0.469, 0.1427, 0.9982], ["O", "4a", 0.2123, 0.4307, 0.6967], ["O", "4a", 0.2522, 0.0721, 0.7622], ["O", "4a", 0.2786, 0.1595, 0.2041]]}}, "notes_on_the_results": {"notes": ["Through its 2 to 5 O, each Na shares edges with 0 to 7 Na and 0 to 2 Ge, and corners with 6 to 8 Na (Na–O–Na 81 to 163°) and 1 to 3 Ge. Through its 3 O, Ge shares edges with 3 Na, and corners with 9 Na.", "The relaxed crystal is itself among the listed phases, one built by analogy with a form of Na₄SnO₃.", "No moments survive from a start with parallel spins.", "The band gap is indirect, from Γ to the zone-boundary point k = (0.5, 0.5, −0.5). The least direct gap lies at the zone-boundary point k = (0.5, 0.5, −0.5). Here k is in the reciprocal axes of the conventional cell."]}, "run_times": {"relaxation_and_ground_state": ["The learned potential PET-MAD, first guess at the structure, which DFT may not use (16 atoms): 9 s on 4 vCPUs (AMD EPYC).", "r²SCAN single point (16 atoms, 48 k-points, spin-polarised): 33 s on 4 vCPUs (Intel Xeon).", "r²SCAN single point (16 atoms, 192 k-points): 13 s on 16 vCPUs (Intel Xeon).", "r²SCAN relaxation (16 atoms, 48 k-points, 5 steps): 12 s on 16 vCPUs (Intel Xeon).", "r²SCAN single point with band energies (16 atoms, 48 k-points, bands at 96 k-points): 16 s on 16 vCPUs (Intel Xeon).", "r²SCAN single point with band energies (16 atoms, 48 k-points, bands at 13 k-points): 23 s on 4 vCPUs (Intel Xeon).", "Together these used 15 vCPU-minutes."]}}